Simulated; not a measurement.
{"formula": "SmScO3", "space_group": "Pnma", "property": "relaxed structure and ground state", "method": {"name": "AM05", "program": "VASP 6.6.1", "in_general": "The crystal is relaxed with density functional theory in VASP, a plane-wave PAW code, using AM05, a GGA functional, with spin. DFT starts from a learned potential's guess (PET-MAD or PET-OMat) where that lies near the starting structure, and from the starting structure too where the guess goes far. A few collinear magnetic orders are tried wherever a moment survives, and the relaxation keeps the starting symmetry unless such an order lowers it. All this is at 0 K, for perfectly ordered crystals, without zero-point energy, spin–orbit coupling, a Hubbard U or long-range dispersion forces. VASP gives the energies, forces and stresses, and our own optimiser moves the atoms and the cell, with the stress corrected for the finite cutoff.", "caveats": ["Holding 4f in the core can leave false steps in formation energy against La and Lu, which keep it in the valence. We haven't measured them in AM05. A frozen 4f shell overstates the lanthanides' contraction. In our r²SCAN tests against measured cells, insulators' volumes were typically 2% too large with Pr or Nd and 1 to 2% too small with Dy to Tm, against 0.5% too large with Y, La or Lu.", "Our PAW files hold the 4f electrons of Sm in the core, as those of a trivalent ion, so its 4f moments and levels are left out unless a method treats that shell by name."]}, "notes": ["Sm is calculated as trivalent, with its 4f electrons held in the core, so their moment and levels are left out.", "Holding 4f in the core can leave false steps in formation energy against La and Lu, which keep it in the valence. We haven't measured them in AM05. A frozen 4f shell overstates the lanthanides' contraction. In our r²SCAN tests against measured cells, insulators' volumes were typically 2% too large with Pr or Nd and 1 to 2% too small with Dy to Tm, against 0.5% too large with Y, La or Lu."], "structure": {"cell": {"a": 5.746, "b": 7.941, "c": 5.487}, "sites": [["Sm", "4c", 0.0602, 0.25, 0.4816], ["Sc", "4a", 0, 0, 0], ["O", "4c", 0.4534, 0.25, 0.618], ["O", "8d", 0.1977, 0.5623, 0.6962]], "relaxed_in": "AM05", "starting_structure": "a measured one from the Crystallography Open Database", "before_relaxation": {"space_group": "Pnma", "cell": {"a": 5.762, "b": 7.967, "c": 5.534}, "sites": [["Sm", "4c", 0.0569, 0.25, 0.4854], ["Sc", "4a", 0, 0, 0], ["O", "4c", 0.4512, 0.25, 0.6118], ["O", "8d", 0.1944, 0.5606, 0.6986]]}}, "values": {"volume_Å3_per_atom": 12.52, "density_g_per_cm3": 6.45, "band_gap_eV": 4.44, "least_direct_gap_eV": 4.44, "magnetic_order_without_4f_moments": "none"}, "measured": ["Measured at an unlisted temperature: a = 5.762 Å, b = 7.967 Å and c = 5.534 Å (Liferovich and Mitchell, Journal of Solid State Chemistry 177, 2188, 2004; COD 1532830). The relaxed volume is 1.4% smaller. In the measured cell, the relaxed fractional coordinates put every atom within 0.04 Å of its measured place."], "notes_on_the_results": {"notes": ["Relaxed SmScO₃: space group Pnma, 20 atoms in the primitive cell, 12.52 Å³ per atom, 6.45 g/cm³", "Neighbours: Sm has 8 O at 2.28 to 2.86 Å [1 more O at 3.35 Å]. Sc has 6 O (2 at 2.08, 2 at 2.10 and 2 at 2.11 Å) [ScO₆ octahedron]. O1 has 2 Sc at 2.11 Å and 2 Sm at 2.28 and 2.38 Å. O2 has 2 Sc at 2.08 and 2.10 Å (144° apart) and 3 Sm (1 at 2.32, 1 at 2.57 and 1 at 2.86 Å). The shortest Sm–Sc distance is 3.22 Å, Sm–Sm 3.84 Å and Sc–Sc 3.97 Å.", "Elemental O couldn't be calculated in AM05, so there is no formation energy.", "Magnetism: no moments survive from a start with parallel spins. Sm's 4f moment is left out, since its 4f electrons are held in the core.", "Band gap (AM05): 4.44 eV, direct, at Γ."]}, "run_times": {"this_calculation": ["VASP, AM05 single point, 2 runs (20 atoms): 73 s (24 k-points, spin-polarised, light settings) and 79 s (90 k-points) on 32 vCPUs (AMD EPYC).", "The learned potential PET-OMat, finite-difference Hessian to precondition DFT's relaxation (20 atoms): 8 s on 4 vCPUs (Intel Xeon).", "VASP, AM05 relaxation (20 atoms, 24 k-points, 3 steps): 2.0 min on 32 vCPUs (AMD EPYC).", "VASP, AM05 single point with band energies (20 atoms, 36 k-points, bands at 80 k-points): 2.1 min on 32 vCPUs (Intel Xeon).", "Together these used 3.6 vCPU-hours."]}}